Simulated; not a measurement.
{"formula": "KTlBr4", "space_group": "Pnna", "property": "surface energy and band edges", "of": {"face": "(0 1 0)", "termination": "half a plane of K, with Br at 0.54 Å beneath it as cut"}, "method": {"name": "r²SCAN+rVV10 on a slab, with HSE06 for the band edges that are marked so", "program": "dft", "known_error": "In our tests on ten faces, ionisation energies were on average 0.4 eV off in HSE06 and 0.8 in r²SCAN, and up to 1.1 and 1.7 too low (MgO), and seven faces' affinities 0.3 and 0.4 eV off on average, and up to 0.9 and 1.2; the surface energy is untested."}, "notes": ["The cut leaves half of one plane on each side, and a face that ends in a whole plane can have very different values.", "The cut breaks 9.7 K–Br (3.33 to 3.39 Å) bonds per nm², for the two new faces together.", "The slab is bare and stoichiometric. A learned potential (PET-OMat) chose its cut and starting positions, from which r²SCAN+rVV10 relaxed it, with its middle held. A reconstruction may have been missed.", "The remaining notes are on the crystal's structure and ground state.", "The gap of a halide in r²SCAN+rVV10 is typically 25 to 35% too narrow, by our tests.", "With spin–orbit coupling a gap in r²SCAN+rVV10 is usually too narrow, so it needn't be nearer the real one than the gap without."], "values": {"surface_energy_J_per_m2": 0.22, "ionisation_energy_eV": 6.34, "electron_affinity_eV": 4.26, "ionisation_energy_hse06_eV": 6.78, "electron_affinity_hse06_eV": 3.98, "gap_at_face_eV": 2.08, "tensile_surface_stress_averaged_over_directions_N_per_m": -0.1, "outer_atoms_move_out_from_slab_middle_A": {"K": -0.41}}, "structure": {"cell": {"a": 7.927, "b": 10.193, "c": 10.382}, "sites": [["K", "4d", 0.1779, 0.25, 0.25], ["Tl", "4c", 0.25, 0, 0.676], ["Br", "8e", 0.0088, 0.5462, 0.3232], ["Br", "8e", 0.1421, 0.6968, 0.959]], "relaxed_in": "r²SCAN+rVV10", "starting_structure": "a calculated one from the Materials Project", "slab": {"atoms": 48, "thickness_A": 20.4, "surface_cell": {"a": 7.93, "b": 10.38, "gamma": 90.0}}}, "ground_state": {"method": "r²SCAN+rVV10", "program": "dft", "energy_above_hull_meV_per_atom": 0, "magnetic_order": "none"}, "notes_on_the_results": {"notes": ["The values leave out spin–orbit coupling, which takes the crystal's gap from 2.08 to 1.96 eV, and can move both band edges."]}, "run_times": {"this_property": ["The learned potential PET-OMat, first guess at the structure, which DFT may not use (24 atoms): 12 s on 4 vCPUs (AMD EPYC).", "The learned potential PET-OMat, screening and relaxations of candidate slabs, 3 runs (at most 128 atoms): from 1.8 min (1 face) to 11 min (14 faces) on 16 vCPUs (AMD EPYC), summing to 15 min.", "r²SCAN+rVV10 relaxation in a fixed cell, 8 runs (cell with vacuum): from 20 s (24 atoms, 6 k-points, 6 steps) to 1.9 min (72 atoms, 4 k-points, 9 steps) on 16 vCPUs (AMD EPYC), summing to 6.9 min.", "r²SCAN+rVV10 single point, 10 runs (cell with vacuum): from 11 s (24 atoms, 6 k-points) to 47 s (72 atoms, 4 k-points) on 16 vCPUs (AMD EPYC), summing to 3.9 min.", "r²SCAN+rVV10 single point, 5 runs (24 atoms): from 15 s (18 k-points) to 30 s (4 k-points, cell with vacuum) on 4 vCPUs (AMD EPYC), summing to 1.8 min.", "r²SCAN+rVV10 single point with band energies, 5 runs: from 9 s (24 atoms, 3×3×3 k-mesh, bands at 1 k-point) to 85 s (72 atoms, 4 k-points, bands at 12 k-points, cell with vacuum) on 16 vCPUs (AMD EPYC), summing to 4.3 min.", "r²SCAN+rVV10 single point with band energies (24 atoms, 12 k-points, bands at 1 k-point): 19 s on 4 vCPUs (AMD EPYC).", "HSE06 single point with band energies (24 atoms, 12 k-points, bands at 2 k-points): 26 s on 32 vCPUs (AMD EPYC).", "HSE06 single point, 4 runs (cell with vacuum): from 38 s (24 atoms, 4 k-points) to 79 s (48 atoms, 2 k-points) on 16 vCPUs (AMD EPYC), summing to 3.7 min.", "Together these used 9.4 vCPU-hours.", "These runs were for 4 cuts of its faces together."]}}